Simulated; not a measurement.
{"material": "amorphous SiO₂/largely crystalline HfO₂ with an oxide layer of 75% Zr and 25% Pr", "family": "dipole layers between amorphous silica and largely crystalline hafnia", "design": {"dopant": "Pr", "codopant": "Zr", "share": 75}, "added_cations_1e14_per_cm2": {"Pr": 1.81, "Zr": 5.44}, "method": "Learned potentials made this structure. NEP89 quenched the two films, and PET-MAD relaxed them, and then, with every mass set to 25 u, melted the middle of the stack at 5000 K, held it at 3200 K for 4.5 ps, cooled it to 1400 K in 9 ps and then to 100 K, and relaxed it. r²SCAN in our DFT code at 500 eV (PAW, Γ point, dipole correction) then relaxed it for up to 12 steps, towards 0.12 eV/Å. Atoms tagged 0 stayed where the potentials put them, and those tagged 2 moved as one body. The undoped stacks' and crystalline oxides' values were calculated beforehand in our DFT code, with the same PAW files. A threshold shift is the vacuum step of a blank, which is the same stack with a layer of HfO₂, less this stack's. The learned potential is poor for open 4f shells, so it melted La in place of Pr, and only the DFT relaxation tells the two apart. There Pr is trivalent, with its 4f electrons held in the core, so their levels are left out of the gap.", "check_against_measurements": "This method missed its check: for six elements, differences between mean shifts were 0.32 V off, where 0.25 was allowed and predicting no change gives 0.44. That supports a large change's direction, and not its size. The other quantities are unchecked. No measured shift was compared for Pr. No measured shift was compared for Zr.", "limits": "There is no silicon channel, gate metal or fixed charge, and the layer was put at the interface by hand. The potentials have no explicit long-range electrostatics. PET-MAD's energies favour large dipoles more than r²SCAN's do, so it probably exaggerates differences between layers. The slab's free faces can set its gap. The melt's height is fixed by an assumed volume for each oxide, which the added thickness mostly repeats.", "note": "This is one small glass. Its step scatters from glass to glass by 0.6 to 1.2 V, depending on the layer, so only the mean of many is a prediction. A state's shares are as our DFT code divides it among the atoms, and another division would give other shares.", "caution": "Some of these results are doubtful; see the notes after them.", "zero_of_the_shifts": "The blank only adds HfO₂ to HfO₂, which should shift nothing, yet its vacuum step lies 0.26 ± 0.05 V from that of the stack with no layer, for an unknown cause. So the zero of these shifts is unsure by about that much, and those from the blank were mostly more negative than the measured ones.", "threshold_shift_of_all_cells_V": {"mean": -0.261, "standard_error": 0.068, "cells": 128, "mean_from_the_stack_with_no_layer": 0.004}, "r2SCAN": {"vacuum_step_hafnia_less_silica_eV": -0.747, "slab_gap_eV": 4.129, "highest_filled_state_shares": {"Si": 0.01, "O": 0.95, "Hf": 0.04, "Pr": 0.0, "Zr": 0.0}, "lowest_empty_state_shares": {"Si": 0.4, "O": 0.52, "Hf": 0.0, "Pr": 0.01, "Zr": 0.06}, "threshold_shift_V": -0.793, "largest_force_left_eV_per_angstrom": 0.114, "dopants": {"Pr": {"effective_coordination_number": 5.07, "oxygen_bond_angstrom": 2.4, "share_of_its_oxygens_on_Si": 0.6, "share_of_its_oxygens_on_Hf": 0.6}, "Zr": {"effective_coordination_number": 5.23, "oxygen_bond_angstrom": 2.069, "share_of_its_oxygens_on_Si": 0.5, "share_of_its_oxygens_on_Hf": 0.38}}, "Si_O_Si_bridges": 37, "oxygens_on_one_Si": 22, "O_O_bonds": 0}, "structure_from_the_learned_potentials": {"cell_angstrom": [10.5, 10.5, 30.0], "elements": "Si O Si O O O O Si Si Si O Si Si O O O O O Si O O O Si Si O O Si O O Si Si O Si O O O O O Si O O Si O O O O O Si Si O O O O Si Si O O O O O O Si Si O O O O Si O Si O O O Hf Hf O Hf Hf O Hf Hf O O O O O O O O O Hf Hf Hf O O O O O O O Hf Hf Hf Hf O O O O Hf O O O Hf O O Hf O O O O O Hf O O O O O Hf O O O O Hf O Hf Hf Hf Hf O O O O O Hf O O Pr Zr Zr O O Pr O O O Zr O O Zr O O Zr Zr O O O O", "tags": "11111001000011011001110101010110000100111000010100101100000111001011101122211121121121111122211112121112121211111212221211212212111211111211122111111111111111111111111", "positions_angstrom": [[6.239, 6.392, 9.884], [7.314, 9.569, 12.41], [1.589, 2.61, 10.613], [1.057, 1.641, 14.616], [7.017, 0.635, 9.588], [4.228, 0.771, 6.24], [3.615, 0.023, 8.594], [0.699, 6.542, 10.177], [8.544, 1.323, 6.355], [1.654, 8.799, 6.86], [7.317, 7.693, 6.337], [6.32, 3.353, 6.392], [3.209, 6.598, 17.215], [7.976, 2.942, 9.978], [10.498, 6.438, 8.781], [6.005, 4.913, 10.403], [8.618, 4.008, 12.313], [3.289, 8.769, 6.691], [4.272, 9.977, 7.209], [6.807, 7.376, 11.07], [9.773, 9.966, 13.18], [3.748, 6.48, 20.465], [1.027, 1.058, 6.071], [6.576, 2.211, 9.391], [3.034, 5.487, 8.256], [5.236, 2.429, 10.23], [7.544, 6.204, 6.979], [10.422, 6.099, 11.412], [8.376, 9.32, 8.22], [2.416, 0.749, 14.662], [8.938, 2.83, 11.272], [3.107, 3.1, 7.366], [0.102, 6.146, 7.201], [7.594, 2.522, 5.807], [7.888, 10.376, 5.94], [0.026, 2.698, 11.099], [9.104, 5.886, 6.672], [1.35, 9.315, 8.401], [10.134, 8.596, 14.034], [9.296, 10.308, 10.52], [0.849, 5.037, 14.062], [2.081, 4.222, 7.901], [1.308, 1.248, 7.676], [0.946, 4.78, 6.894], [2.177, 1.953, 5.293], [2.766, 2.917, 11.649], [8.712, 1.345, 8.0], [6.34, 8.197, 12.399], [7.343, 9.203, 6.94], [6.665, 4.953, 6.399], [5.745, 2.037, 12.748], [1.139, 9.95, 5.813], [2.875, 10.261, 13.471], [3.448, 6.208, 9.688], [8.544, 0.18, 9.124], [5.803, 9.532, 7.332], [6.145, 2.661, 7.87], [0.892, 7.412, 6.551], [7.179, 6.339, 8.558], [5.995, 4.515, 13.131], [1.508, 3.693, 9.34], [8.686, 10.401, 12.078], [2.012, 0.276, 8.788], [4.918, 3.121, 5.555], [3.522, 5.392, 11.064], [10.025, 1.533, 5.711], [1.745, 1.023, 10.169], [9.26, 7.922, 16.977], [4.79, 7.055, 9.414], [3.613, 2.255, 6.066], [2.136, 7.199, 10.1], [6.072, 7.243, 13.704], [1.994, 9.682, 22.858], [9.0, 8.011, 23.989], [0.26, 5.574, 22.38], [5.574, 4.423, 18.883], [9.013, 2.638, 21.786], [1.539, 9.087, 17.17], [9.009, 4.584, 22.886], [7.172, 2.751, 19.129], [5.178, 8.088, 20.474], [7.25, 6.766, 24.116], [8.058, 4.247, 18.236], [7.264, 3.729, 21.121], [5.498, 1.618, 23.563], [1.868, 10.032, 18.996], [10.336, 0.505, 17.623], [2.452, 2.218, 19.69], [2.644, 5.114, 17.668], [6.044, 3.28, 15.461], [3.741, 0.283, 23.396], [7.242, 0.282, 23.407], [5.497, 8.019, 23.982], [3.486, 9.129, 20.686], [3.732, 3.805, 21.206], [10.405, 8.329, 18.128], [3.778, 2.702, 17.253], [3.752, 9.205, 24.699], [0.305, 6.36, 20.396], [9.0, 1.614, 23.579], [10.035, 1.502, 15.952], [3.683, 3.714, 18.941], [3.804, 0.434, 19.592], [3.76, 5.577, 22.379], [5.9, 7.944, 18.609], [1.999, 1.618, 23.561], [7.256, 6.524, 20.441], [1.989, 7.112, 22.182], [9.01, 4.909, 16.593], [3.786, 1.208, 21.616], [8.582, 6.806, 18.211], [8.422, 9.531, 19.537], [1.986, 2.684, 21.725], [5.51, 4.591, 22.876], [6.939, 1.373, 17.647], [0.239, 0.28, 23.406], [5.49, 7.111, 22.176], [3.75, 6.764, 24.119], [7.133, 5.801, 16.33], [0.246, 9.2, 24.707], [2.354, 10.452, 16.047], [10.176, 0.149, 19.594], [7.239, 9.204, 24.707], [7.95, 8.891, 16.876], [2.009, 4.588, 22.877], [0.25, 6.76, 24.126], [8.932, 1.905, 19.794], [7.265, 5.575, 22.378], [0.259, 3.662, 21.355], [10.285, 9.028, 15.647], [8.356, 1.661, 15.02], [5.499, 9.684, 22.847], [5.205, 1.599, 16.334], [0.164, 8.929, 20.671], [6.744, 9.831, 18.24], [9.149, 7.558, 20.08], [5.5, 2.646, 21.826], [1.996, 8.014, 23.987], [5.725, 10.005, 20.044], [2.476, 7.48, 16.016], [0.262, 1.105, 21.488], [9.003, 7.108, 22.181], [8.994, 9.678, 22.861], [1.888, 7.909, 20.27], [5.212, 2.159, 19.747], [5.648, 0.142, 14.979], [3.09, 7.531, 13.588], [5.736, 5.526, 14.846], [4.875, 0.342, 13.247], [10.379, 3.364, 16.513], [1.011, 8.014, 13.455], [2.237, 3.892, 15.416], [4.728, 0.081, 17.766], [7.19, 1.355, 21.692], [9.016, 7.472, 13.687], [7.315, 2.919, 13.843], [4.777, 6.356, 16.896], [3.66, 1.828, 14.698], [9.685, 5.593, 13.344], [2.68, 7.671, 18.364], [8.42, 1.525, 12.204], [4.768, 3.788, 11.591], [6.554, 6.045, 18.228], [8.492, 4.519, 14.683], [9.851, 6.622, 16.124], [3.761, 5.445, 14.525], [4.885, 8.958, 12.317]]}, "structure_after_r2SCAN": {"cell_angstrom": [10.5, 10.5, 30.0], "elements": "Si O Si O O O O Si Si Si O Si Si O O O O O Si O O O Si Si O O Si O O Si Si O Si O O O O O Si O O Si O O O O O Si Si O O O O Si Si O O O O O O Si Si O O O O Si O Si O O O Hf Hf O Hf Hf O Hf Hf O O O O O O O O O Hf Hf Hf O O O O O O O Hf Hf Hf Hf O O O O Hf O O O Hf O O Hf O O O O O Hf O O O O O Hf O O O O Hf O Hf Hf Hf Hf O O O O O Hf O O Pr Zr Zr O O Pr O O O Zr O O Zr O O Zr Zr O O O O", "tags": "11111001000011011001110101010110000100111000010100101100000111001011101122211121121121111122211112121112121211111212221211212212111211111211122111111111111111111111111", "positions_angstrom": [[6.185, 6.466, 9.836], [7.171, 9.739, 12.32], [1.55, 2.621, 10.581], [0.943, 2.215, 14.14], [7.022, 0.666, 9.591], [4.228, 0.771, 6.24], [3.615, 0.023, 8.594], [0.648, 6.849, 10.133], [8.544, 1.323, 6.355], [1.654, 8.799, 6.86], [7.317, 7.693, 6.337], [6.32, 3.353, 6.392], [3.108, 7.015, 16.996], [7.944, 3.039, 9.889], [10.498, 6.438, 8.781], [5.902, 4.991, 10.341], [8.627, 4.177, 12.18], [3.289, 8.769, 6.691], [4.272, 9.977, 7.209], [6.726, 7.498, 10.993], [9.578, 10.253, 13.228], [3.507, 6.891, 20.267], [1.027, 1.058, 6.071], [6.56, 2.24, 9.393], [3.034, 5.487, 8.256], [5.223, 2.466, 10.23], [7.544, 6.204, 6.979], [10.293, 6.59, 11.36], [8.376, 9.32, 8.22], [2.209, 1.214, 14.35], [8.906, 2.955, 11.185], [3.107, 3.1, 7.366], [0.102, 6.146, 7.201], [7.594, 2.522, 5.807], [7.888, 10.376, 5.94], [-0.021, 2.713, 11.03], [9.104, 5.886, 6.672], [1.35, 9.315, 8.401], [10.045, 8.845, 13.95], [9.271, 10.357, 10.539], [0.861, 5.53, 13.839], [2.081, 4.222, 7.901], [1.308, 1.248, 7.676], [0.946, 4.78, 6.894], [2.177, 1.953, 5.293], [2.723, 2.987, 11.604], [8.712, 1.345, 8.0], [6.231, 8.339, 12.304], [7.343, 9.203, 6.94], [6.665, 4.953, 6.399], [5.665, 2.196, 12.746], [1.139, 9.95, 5.813], [2.791, 10.63, 13.318], [3.42, 6.277, 9.656], [8.544, 0.18, 9.124], [5.803, 9.532, 7.332], [6.145, 2.661, 7.87], [0.892, 7.412, 6.551], [7.179, 6.339, 8.558], [5.928, 4.691, 13.023], [1.494, 3.664, 9.3], [8.556, 10.572, 12.04], [2.012, 0.276, 8.788], [4.918, 3.121, 5.555], [3.451, 5.531, 11.078], [10.025, 1.533, 5.711], [1.725, 1.027, 10.163], [9.153, 8.213, 16.854], [4.75, 7.127, 9.339], [3.613, 2.255, 6.066], [2.145, 7.331, 10.033], [6.035, 7.403, 13.612], [1.758, 10.141, 22.67], [8.764, 8.47, 23.801], [0.025, 6.033, 22.192], [5.408, 4.836, 18.722], [8.787, 3.104, 21.614], [1.383, 9.47, 16.971], [8.774, 5.043, 22.698], [6.947, 3.129, 18.978], [4.968, 8.48, 20.242], [7.015, 7.224, 23.929], [7.901, 4.582, 18.086], [7.036, 4.17, 20.947], [5.262, 2.077, 23.375], [1.675, 10.46, 18.762], [10.067, 0.887, 17.456], [2.226, 2.663, 19.499], [2.494, 5.548, 17.449], [6.001, 3.555, 15.365], [3.505, 0.742, 23.208], [7.006, 0.741, 23.219], [5.262, 8.478, 23.794], [3.27, 9.541, 20.489], [3.505, 4.251, 21.028], [10.326, 8.665, 17.984], [3.625, 3.134, 17.105], [3.517, 9.664, 24.511], [0.093, 6.806, 20.23], [8.765, 2.073, 23.391], [10.093, 1.764, 15.703], [3.502, 4.156, 18.788], [3.586, 0.839, 19.41], [3.525, 6.036, 22.191], [5.7, 8.325, 18.379], [1.764, 2.077, 23.373], [6.997, 6.986, 20.27], [1.753, 7.571, 21.994], [8.898, 5.124, 16.455], [3.55, 1.646, 21.431], [8.419, 7.218, 18.129], [8.226, 9.954, 19.332], [1.749, 3.123, 21.533], [5.275, 5.05, 22.688], [6.693, 1.718, 17.534], [0.004, 0.739, 23.218], [5.255, 7.57, 21.988], [3.514, 7.222, 23.932], [7.061, 6.116, 16.187], [0.01, 9.659, 24.519], [1.671, 11.031, 15.735], [9.967, 0.609, 19.416], [7.004, 9.662, 24.519], [7.833, 9.187, 16.715], [1.774, 5.047, 22.689], [0.015, 7.219, 23.938], [8.714, 2.322, 19.646], [7.03, 6.034, 22.19], [0.024, 4.121, 21.172], [10.146, 9.197, 15.575], [8.349, 1.943, 14.915], [5.264, 10.142, 22.659], [4.994, 1.944, 16.204], [-0.026, 9.396, 20.486], [6.589, 10.164, 18.011], [8.951, 8.026, 19.936], [5.262, 3.102, 21.65], [1.761, 8.473, 23.799], [5.525, 10.39, 19.809], [2.432, 7.911, 15.772], [0.055, 1.569, 21.313], [8.768, 7.566, 21.993], [8.758, 10.137, 22.673], [1.677, 8.327, 20.045], [4.968, 2.586, 19.576], [5.452, 0.37, 14.95], [2.902, 7.549, 13.356], [5.663, 5.727, 14.748], [4.8, 0.469, 13.168], [10.352, 3.645, 16.298], [0.94, 8.47, 13.302], [2.106, 4.204, 15.317], [4.422, 0.461, 17.564], [6.945, 1.802, 21.5], [8.955, 7.7, 13.606], [7.263, 3.136, 13.741], [4.674, 6.704, 16.703], [3.493, 2.187, 14.641], [9.603, 5.839, 13.213], [2.581, 8.098, 18.145], [8.286, 1.691, 12.1], [4.703, 3.864, 11.556], [6.422, 6.434, 18.049], [8.398, 4.783, 14.537], [9.749, 6.831, 16.111], [3.683, 5.645, 14.42], [4.749, 9.055, 12.252]]}, "notes_on_the_results": {"known_limit": "Where our DFT code holds a lanthanide's 4f shell in the core, it uses pslibrary's PAW files with an added f projector. That projector was set by agreement with VASP, so a repeat in VASP isn't wholly independent. "}, "run_times": ["melt and quench of 2 cells with the learned potential PET-MAD, 64 runs (167 atoms): 2,138 to 7,939 s each on 4 vCPUs (AMD EPYC, Intel Xeon).", "r²SCAN relaxation in our DFT code, 128 runs (167 atoms): 136 to 1,283 s each on 16 vCPUs (AMD EPYC, Intel Xeon).", "HSE06 single point in our DFT code, 4 runs (167 atoms): 531 to 1,352 s each on 16 vCPUs (AMD EPYC, Intel Xeon)."]}